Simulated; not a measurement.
{"formula": "K2Si2O5", "space_group": "Cc", "property": "point defect", "of": {"defect": "Pr on K's site", "site": ["K", "4a", 0, 0.015, 0]}, "method": {"name": "r²SCAN supercell at one k-point, searched from several starting structures in PBEsol, corrected for its size, and set against HSE06's band edges, with the 4f electrons of Pr held in the core, as many as Pr³⁺ has", "program": "VASP 6.6.1, with our DFT code for the band edges and the permittivity, and pydefect 0.10.1 for the correction", "known_error": "This sort of defect wasn't checked systematically, but donors' levels deeper than 0.1 eV were 0.4 eV from measured ones on average, and anion vacancies' 0.6 eV; any level at which the 4f shell of Pr gains or loses an electron is missing, and so is any charge that needs one; formation energies were 0.5 eV off for Schottky and Frenkel pairs, nearly all in halides, and a like calculation of neutral oxygen vacancies was 0.8 eV off."}, "notes": ["Only the nearest neighbours are listed, so longer bonds may be left out.", "The remaining notes are on the crystal's structure and ground state.", "The gap in r²SCAN is typically 20 to 30% too narrow, by our tests."], "caution": "Some of these results are doubtful; see the notes after them.", "values": {"stable_charges": null, "transition_levels": null, "formation_energy_with_fermi_level_at_valence_band_top_eV": null, "formation_energy_with_fermi_level_in_mid_gap_eV": null}, "structure": {"cell": {"a": 16.445, "b": 11.258, "c": 9.958, "beta": 116.19}, "sites": [["K", "4a", 0, 0.015, 0], ["K", "4a", 0.0221, 0.2366, 0.7626], ["K", "4a", 0.0611, 0.4768, 0.9441], ["K", "4a", 0.1587, 0.2236, 0.6012], ["K", "4a", 0.3106, 0.2318, -0.0035], ["K", "4a", 0.363, 0.2413, 0.4082], ["Si", "4a", 0.1046, 0.2713, 0.2158], ["Si", "4a", 0.2007, 0.0269, 0.3541], ["Si", "4a", 0.2205, 0.4839, 0.8026], ["Si", "4a", 0.3284, 0.0175, 0.7001], ["Si", "4a", 0.3416, 0.4823, 0.6433], ["Si", "4a", 0.446, 0.2525, 0.8028], ["O", "4a", 0.0404, 0.298, 0.3023], ["O", "4a", 0.047, 0.2432, 0.0455], ["O", "4a", 0.1199, 0.058, 0.7625], ["O", "4a", 0.1614, 0.3804, 0.8191], ["O", "4a", 0.1658, 0.3915, 0.2402], ["O", "4a", 0.1791, 0.1705, 0.3202], ["O", "4a", 0.2374, 0.015, 0.5372], ["O", "4a", 0.2557, 0.4411, 0.677], ["O", "4a", 0.2907, 0.0039, 0.828], ["O", "4a", 0.3086, 0.4815, 0.4605], ["O", "4a", 0.3647, 0.1558, 0.7126], ["O", "4a", 0.3818, 0.3959, 0.22], ["O", "4a", 0.4004, 0.0818, 0.2235], ["O", "4a", 0.4155, 0.3716, 0.6954], ["O", "4a", 0.4641, 0.2762, 0.9689]], "relaxed_in": "r²SCAN", "starting_structure": "a measured one from the Crystallography Open Database"}, "ground_state": {"method": "r²SCAN", "program": "our DFT code", "energy_above_hull_meV_per_atom": 0, "magnetic_order": "none"}, "notes_on_the_results": {"notes": ["Charges from +2 to 0 were calculated, in a supercell of 54 atoms whose images lie 10.0 Å apart. There, at one mean-value k-point, away from Γ, VASP relaxed 13 defect structures with PBEsol, and then, with r²SCAN, the best at each charge that the defect held. A relaxation stops, often at its first step in the second functional, once it is predicted to gain under 4 meV more in the first or 8 meV in the second, and that gain is counted. One that runs out of steps may have up to 50 meV left. The size correction (after Kumagai and Oba) uses a static permittivity of 5.5 to 7.3 by axis. Of three sites it is on the one that is lowest at a charge of +2, by 0.87 and 1.07 eV in PBEsol. Its other charges were started only there, and on another site its levels may differ. Of the six sites that K has, only three were calculated.", "The band edges are HSE06's, by our DFT code, 6.2 eV apart. Aligned by the mean electrostatic potential, HSE06's valence-band top lies 0.81 eV below r²SCAN's, and its conduction-band bottom 0.27 eV above r²SCAN's, whose gap is 5.09 eV with the supercell's settings. Unless it is said below, a deep level stays put while those edges move, so its depth changes by that edge's shift.", "The defect's levels aren't settled, since at a charge of +2 the whole cell rearranged. Started from the same rearrangement, the perfect supercell gains nothing that matters in PBEsol, so the rearrangement is the defect's own, and reaches too far for this cell.", "The study goes on without counting those runs of the defect, so none of the numbers below is settled. As the Fermi level rises through the gap, the defect's charge goes from +2 to +1, then 0. (+2/+1) lies 4.60 eV above the valence-band top and 1.56 eV below the conduction-band bottom. (+1/0) lies 5.85 eV above the valence-band top and 0.32 eV below the conduction-band bottom.", "At a charge of +2, it has 6 O at 2.37 to 2.68 Å, where K had 7 O at 2.62 to 3.16 Å (of which 1 O is now 3.71 Å away), and lies 0.3 Å off the site. At a charge of +1, with one unpaired electron and 65% of the atoms' spin on one Pr, it has 6 O at 2.45 to 3.27 Å, where K had 7 O at 2.62 to 3.16 Å (of which 2 O are now 3.37 to 3.58 Å away), and lies 0.5 Å off the site, and 2 O atoms have moved 0.7 Å towards the defect's site. At a charge of 0, it has 6 O at 2.48 to 3.31 Å and 1 Si at 2.87 Å, where K had 7 O at 2.62 to 3.16 Å (of which 2 O are now 3.63 to 3.83 Å away), and lies 0.7 Å off the site.", "Formation energy, not settled: −0.64 eV with the Fermi level in mid-gap (−6.81 eV at the valence-band top and 3.65 eV at the conduction-band bottom), under the conditions of growth that favour the defect most, with chemical potentials, counted from the elements at 0 K, of −2.75 eV for Pr and −0.81 eV for K, in equilibrium with elemental Si, solid K₃PrSi₂O₇ (structure by analogy) and solid KPr₉Si₆O₂₆ from the Materials Project. Where the energy is below zero, the defect would form until it had moved the Fermi level. The competing phases have Pr only as trivalent, so a real phase with another valence could raise the defect's least cost.", "At a charge of +1 the defect can capture a hole from the valence-band top, which frees 4.60 eV. Its luminescence isn't settled, since its levels aren't, so these numbers are only for information. The atoms then move, by 10.5 amu^½ Å in mass-weighted distance, and give 0.69 eV to phonons, so the emission peaks at 3.92 eV. Of that relaxation, 0.49 eV is the correction for the cell's size, mostly for the ions' polarisation beyond it. The motion and its forces are only those within the cell. By the forces that set off that motion, the phonons' mean energy is 115 meV, and so the Huang–Rhys factor is 6.0. That makes the band 0.66 eV wide at half its height in the cold, and 0.67 eV at 300 K. The two states' parabolas cross 5.6 eV up, which is the classical barrier to capture without light. Any error in HSE06's gap passes into these energies.", "At a charge of +2 at least one starting structure didn't settle, or rearranged the whole cell, and is left out. The 4f electrons of Pr are held in the core, so any band edge, level or trapping that they would bring is left out. No run was made at a negative charge, since the search stops where PBEsol shows no level of the defect's own for more electrons, so such a state isn't ruled out.", "These further numbers aren't settled. Another state at a charge of +2 isn't counted, since the whole cell rearranged. If it is counted, then by r²SCAN's own states, at +2, +1 and 0, (+2/+1) lies 1.07 eV below the conduction-band bottom. The formation energy in mid-gap is then −1.14 eV, under the conditions of growth that favour the defect most.", "Another form of this crystal is 4 meV per atom lower, so this one may be unstable to a distortion that this supercell can't hold."]}, "run_times": {"this_property": ["Our DFT code, r²SCAN single point (54 atoms, 12 k-points): 25 s on 16 vCPUs (Intel Xeon).", "Our DFT code, HSE06 single point (54 atoms, 9 k-points): 2.9 min on 32 vCPUs (Intel Xeon).", "Our DFT code, r²SCAN single point with band energies (54 atoms, 3×3×3 k-mesh, bands at 4 k-points): 20 s on 16 vCPUs (Intel Xeon).", "Our DFT code, r²SCAN DFPT Γ-point phonons, permittivity and Born charges with their ground state (54 atoms, 12 k-points, further k-points of its own for the field's response): 6.5 min on 16 vCPUs (Intel Xeon).", "pydefect, finite-size charge corrections, 13 runs: 2 to 4 s each on 4 vCPUs (Intel Xeon), summing to 29 s.", "Its runs, timed or not, include those on the perfect crystal, and any on an element, but not those behind its hull of competing phases."]}}